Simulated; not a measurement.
{"formula": "Sr2RhSn8", "space_group": "P4/mmm", "property": "optical response and colour of a metal", "method": {"name": "r²SCAN", "program": "dft", "known_error": "In our tests on 21 metals, its reflectance near 633 nm missed the measured one by 4 percentage points in the median, but by 19 to 28 in copper, TiN and AuAl₂, and in an earlier test by 38 in VN."}, "notes": ["The spectrum is that of independent particles, without local fields or spin–orbit coupling. The free electrons' damping isn't calculated, but taken as 0.1 eV. The transitions between bands are smeared by 0.1 eV, and their lifetimes, which would smooth peaks and dips, are left out.", "A reflectance is a flat surface's at normal incidence, and the colour is that of its mirror reflection in daylight. They and ε are means over polarisations. The film is free-standing and has that mean ε, and the sunlight is AM1.5G. The sphere is far smaller than the wavelength, and a value for a range is a mean over photon energy.", "The lowest plasmon is taken as the first energy at which ε₁ rises through zero with an ε₂ under 2, or under 5 if that zero is sharp. The strongest peak of energy loss can lie far higher. Over 8 eV ε₁ often grazes zero, so the plasmon can be many eV wide, and another zero could have counted. Its energy hasn't been tested against measurement.", "The remaining notes are on the crystal's structure and ground state.", "r²SCAN puts grey tin, the reference for Sn, about 0.1 eV per atom too far below white tin, the metal (against the real difference in Mehl et al., arXiv:2010.07168). So a metal's formation energy can be about 0.1 eV too high for each Sn atom, as our fit to measured intermetallics also finds, with a wide scatter. That changes its energy above the hull only where elemental Sn is a competing phase."], "values": {"unscreened_plasma_energy_of_free_electrons_eV": 3.44, "least_unscreened_plasma_energy_over_polarisations_eV": 2.65, "polarisation_of_plasmon_and_onset": "across c", "lowest_plasmon_eV": 13.23, "interband_onset_eV": null, "reflectance_percent": {"450 nm": 66, "550 nm": 72, "633 nm": 73, "650 nm": 73}, "permittivity_at_633_nm": {"ε1": -19, "ε2": 26}, "interband_ε2": {"0.5 eV": 117, "0.75 eV": 103, "1 eV": 80, "1.25 eV": 59, "1.5 eV": 40, "2 eV": 24, "3 eV": 11, "5 eV": 5.3}, "plasmonic_quality_−ε1/ε2_at_633_nm": 0.74, "colour_CIELAB": {"L*": 88, "a*": 0, "b*": 4, "C*": 4}, "sunlight_absorbed_by_an_opaque_piece_percent": 27, "daylight_through_a_10_nm_film_percent": 18, "width_of_hyperbolic_range_eV": 0.0, "absorption_of_a_small_sphere_in_water_um2_per_um3": {"400 to 700 nm": 13, "700 to 1350 nm": 2.6}, "mean_interband_ε2_from_800_to_2500_nm": 78}, "structure": {"cell": {"a": 4.77, "c": 12.705}, "sites": [["Sr", "2g", 0, 0, 0.3042], ["Rh", "1a", 0, 0, 0], ["Sn", "2e", 0, 0.5, 0.5], ["Sn", "2h", 0.5, 0.5, 0.3018], ["Sn", "4i", 0, 0.5, 0.1171]], "relaxed_in": "r²SCAN", "starting_structure": "a calculated one from the Alexandria database"}, "ground_state": {"method": "r²SCAN", "program": "dft", "energy_above_hull_meV_per_atom": 81, "magnetic_order": "none"}, "notes_on_the_results": {"notes": ["The free electrons' plasma energy is 3.44 eV (3.8 across c and 2.7 along c). The plasmon is given for light polarised across c, where the crystal conducts best. With the transitions between bands, the lowest plasmon lies at 13.23 eV, where that polarisation's ε₁ rises through zero and ε₂, with the free electrons' part, is 0.40.", "For light polarised across c, the ε₂ of the transitions between bands is already over 1 at 0.3 eV, the lowest energy that is looked at, so no onset is given. A clear window, in which it stays under 1 just above the plasmon, is looked for only where the plasmon lies under 5 eV.", "At 633 nm, depending on the polarisation, it reflects 71% across c and 77% along c, a contrast of 6 points.", "The absorption of a small sphere of it in water has no strong, clear peak between 0.5 and 5 eV, but rises to 100 μm² per μm³ by 5 eV. The sphere's plasmon needs ε₁ near −3.5 and a small ε₂.", "From 0.3 eV, the lowest energy that is looked at, to 1.09 eV, ε₁ is negative for one polarisation and positive for another. But to count as hyperbolic it has to be larger in size than ε₂ in both, and no such range is 0.05 eV wide. Within that stretch it comes nearest at 0.85 eV, where ε is −32 + 95i across c and 36 + 103i along c."]}, "run_times": {"this_property": ["r²SCAN single point with independent-particle optics (11 atoms, 200 k-points, 170 bands, k·p interpolation between the k-points): 4.0 min on 4 vCPUs (Intel Xeon)."]}}